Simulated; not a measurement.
{"formula": "PdPtBi6", "space_group": "C2/m", "property": "plasma frequency and Fermi velocity", "method": {"name": "r²SCAN+rVV10", "program": "The DFT code and BoltzTraP2 26.3.1", "known_error": "In our tests on 28 metals, its plasma frequencies missed the measured ones by 13% in the median and were mostly too high, most of all in the magnets Fe and FeSn, at 1.7 and 2.6 times the measured."}, "notes": ["BoltzTraP2 interpolated the bands from 2295 irreducible k-points. The sums over the Fermi surface are at 300 K, without spin–orbit coupling. The plasma frequency is Drude's, unscreened. All electrons are taken to have one mean free path λ, which isn't calculated. Correlations that make electrons heavier are left out."], "structure": {"cell": {"a": 13.892, "b": 9.832, "c": 9.841, "beta": 134.86}, "sites": [["Pd", "4e", 0.25, 0.25, 0], ["Pt", "4f", 0.25, 0.25, 0.5], ["Bi", "4i", 0.1596, 0, 0.8198], ["Bi", "4i", 0.1611, 0, 0.5072], ["Bi", "8j", 0.0002, 0.3428, 0.6608], ["Bi", "8j", 0.1571, 0.1607, 0.1575]], "relaxed_in": "r²SCAN+rVV10", "starting_structure": "a calculated one from the Alexandria database"}, "values": {"plasma_frequency_eV": 3.44, "rms_fermi_velocity_1e5_m_per_s": 5.18, "resistivity_times_mean_free_path_1e-16_ohm_m2": 23.8, "lowest_plasma_frequency_eV": 3.4, "highest_plasma_frequency_eV": 3.46, "resistivity_times_mean_free_path_along_best_axis_1e-16_ohm_m2": 23.4, "resistivity_times_mean_free_path_along_worst_axis_1e-16_ohm_m2": 24.5}, "ground_state": {"method": "r²SCAN+rVV10", "program": "dft", "energy_above_hull_meV_per_atom": 45, "magnetic_order": "none"}, "notes_on_the_results": {"notes": ["The plasma frequency is 3.46 eV at 16° from c, 3.45 along b and 3.40 at 16° from the normal to the bc plane, with a root mean square of 3.44. On their own k-mesh, these sums have 0.50 states per eV and atom at the Fermi level.", "The resistivity times λ is 23.4 × 10⁻¹⁶ Ω m² along b, 23.5 at 15° from c and 24.5 at 15° from the normal to the bc plane, with a harmonic mean of 23.8."]}, "run_times": {"this_property": ["r²SCAN+rVV10 single point with band energies, 11 runs (16 atoms, 105 k-points): from 14 s (bands at 55 k-points) to 2.8 min (bands at 765 k-points) on 16 vCPUs, summing to 19 min.", "BoltzTraP2, band interpolation and Boltzmann transport, 5 runs (16 atoms, 6 bands): from 3 s (55 irreducible k-points) to 30 s (2,295 irreducible k-points) on 4 vCPUs (AMD EPYC), summing to 48 s.", "Together these used 5.1 vCPU-hours."]}}